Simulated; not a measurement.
{"formula": "Rb3CuO2", "space_group": "P2_1/c", "property": "effective masses", "method": {"name": "r²SCAN without spin–orbit coupling or phonons, as the bare bands' conductivity masses, averaged over each edge's carriers at 300 K", "program": "The DFT code and BoltzTraP2 26.3.1", "known_error": "We have no test on bands as narrow as its holes', whose masses depend strongly on the functional, and whose real carriers often hop as small polarons, while in our tests the electrons' masses of 12 semiconductors were 8% off HSE06's."}, "notes": ["A carrier's mass is the harmonic mean over directions.", "The distance to the next band is the least at one k-point, among the states within 0.1 eV of the edge.", "A density-of-states mass gives the effective density of states at 300 K, and can lie under the conductivity mass where a band isn't parabolic.", "Values are capped at 50 mₑ. A heavier mass is only rough, and the interpolation's noise can make it far too light.", "Coordinates of k are in the reciprocal axes of the conventional cell.", "The remaining notes are on the crystal's structure and ground state.", "r²SCAN puts Cu's and Ag's filled d levels too high, so such a compound's gap is typically 0.8 to 1.5 eV too narrow, and can close."], "values": {"electron_mass_mₑ": 0.77, "electron_masses_by_direction_mₑ": {"at 13° from the normal to the bc plane": 0.66, "along b": 0.72, "at 13° from c": 0.97}, "electron_density_of_states_mass_mₑ": 0.76, "effective_density_of_conduction_states_at_300_K_per_cm3": 1.7e+19, "conduction_bottom_at": "Γ", "distance_to_the_next_conduction_band_eV": 0.76, "hole_mass_mₑ": 36, "hole_masses_by_direction_mₑ": {"at 18° from c": 29, "along b": 31, "at 18° from the normal to the bc plane": "over 50"}, "hole_density_of_states_mass_mₑ": 23, "effective_density_of_valence_states_at_300_K_per_cm3": 2.7e+21, "valence_top_at": "near k = (0.09, 0, 0.32)", "distance_to_the_next_valence_band_eV": 0.0}, "structure": {"cell": {"a": 6.723, "b": 9.668, "c": 9.404, "beta": 111.98}, "sites": [["Rb", "4e", 0.2368, 0.0228, 0.3749], ["Rb", "4e", 0.2542, 0.0338, 0.9954], ["Rb", "4e", 0.2579, 0.7084, 0.1872], ["Cu", "4e", 0.2093, 0.1796, 0.673], ["O", "4e", 0.0079, 0.699, 0.3786], ["O", "4e", 0.4311, 0.0619, 0.7224]], "relaxed_in": "r²SCAN", "starting_structure": "a measured one from the Crystallography Open Database"}, "ground_state": {"method": "r²SCAN", "program": "dft", "energy_above_hull_meV_per_atom": 0, "magnetic_order": "none"}, "notes_on_the_results": {"notes": ["The valence band comes within 0.02 eV of its top at Γ too.", "Holes, whose edge lies at a point near k = (0.09, 0, 0.32): 29.2 mₑ at 18° from c, 31.3 along b and 58 at 18° from the normal to the bc plane, with a harmonic mean of 36.0. Their band comes within 0.02 eV of that edge at Γ, where the gap counts as direct. Their density-of-states mass, with all bands and valleys, is 22.5 mₑ. At the edge's own wavevector, the next band lies 0.03 eV lower. Among the states within 0.1 eV of the edge, that vertical distance falls to zero."]}, "run_times": {"this_property": ["r²SCAN single point with band energies, 5 runs (24 atoms, 20 k-points): from 13 s (bands at 38 k-points) to 67 s (bands at 320 k-points) on 16 vCPUs (AMD EPYC), summing to 2.9 min.", "r²SCAN single point with band energies (24 atoms, 20 k-points, bands at 1 k-point): 23 s on 4 vCPUs (AMD EPYC).", "BoltzTraP2, band interpolation and Boltzmann transport (24 atoms, 10 bands, 288 irreducible k-points): 4 s on 4 vCPUs (Intel Xeon).", "Together these used 49 vCPU-minutes."]}}